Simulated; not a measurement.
{"formula": "K2Ag2SnTe4", "space_group": "Fmm2", "property": "spin–orbit splittings at the band edges", "method": {"name": "r²SCAN with spin–orbit coupling", "program": "dft", "known_error": "In our tests on 11 semiconductors with no atom heavier than tellurium, r²SCAN's split-off energies were typically 5% under the measured ones (in Carrier and Wei, arXiv:cond-mat/0403409), while its gaps are usually too narrow, and its spin splittings have had only one test against measurement (Sakano et al., arXiv:1205.3005)."}, "notes": ["The bands, and so the gap, were made self-consistent with spin–orbit coupling, with no atom moved.", "Coordinates of k are in the reciprocal axes of the conventional cell.", "The remaining notes are on the crystal's structure and ground state.", "r²SCAN+rVV10 puts Cu's and Ag's filled d levels too high, so such a compound's gap is typically 0.6 to 1.1 eV too narrow, and can close."], "caution": "Some of these results are doubtful; see the notes after them.", "structure": {"cell": {"a": 12.072, "b": 12.431, "c": 7.58}, "sites": [["K", "8b", 0.25, 0.25, 0], ["Ag", "8c", 0, 0.1133, 0.0958], ["Sn", "4a", 0, 0, 0.5197], ["Te", "8c", 0, 0.1761, 0.7451], ["Te", "8d", 0.1772, 0, 0.2828]], "relaxed_in": "r²SCAN+rVV10", "starting_structure": "a calculated one, made by putting other elements into a structure from the Materials Project or the Crystallography Open Database and relaxing it with the learned potential PET-OMat"}, "values": {"r²SCAN_gap_without_the_coupling_eV": 0.55, "r²SCAN_gap_with_the_coupling_eV": 0.57, "valence_top_at": "near k = (0.92, 1, 0)", "conduction_bottom_at": "near k = (0.98, 1, 0)", "valence_spin_splitting_meV": 18, "valence_spin_splitting_coefficient_α_eV_Å": 0.34, "conduction_spin_splitting_meV": 6, "conduction_spin_splitting_coefficient_α_eV_Å": 0.26}, "ground_state": {"method": "r²SCAN+rVV10", "program": "dft", "energy_above_hull_meV_per_atom": 1, "magnetic_order": "none"}, "notes_on_the_results": {"notes": ["r²SCAN's gap with the coupling, 0.57 eV, is well under HSE06's with spin–orbit coupling, 0.99, which can make the spin splittings many times too large.", "Without the coupling, the valence edge at the zone-boundary point k = (1, 1, 0) has three levels within 546 meV. With it, the second pair of levels there lies 398 meV lower than the first, and the third 699 meV lower. The closest fit to one threefold level has a split-off energy of 346 meV. That doesn't count as a value, since levels so far apart may be unrelated, and fit by chance.", "Without the coupling, the conduction edge isn't a threefold level that lies clear of the other bands, so it gets no split-off energy.", "Spins at the valence edge: the band's two branches lie 18 meV apart. The edge lies 0.043 Å⁻¹ from the zone-boundary point k = (1, 1, 0), where time reversal makes them meet, and 3.3 meV higher than the band there. Near that point they part by 2αk, with a linear coefficient α of 0.34 eV Å along [0 1 0], 0.22 along [1 0 0], and next to nothing at right angles to both. The edge's offset is partly in a direction with less splitting, and parts the levels only as 0.027 Å⁻¹ would at the largest α. The spins circle round the point at right angles to k, in Rashba's pattern. Their component along any one axis makes up at most 72% of their squared length, with each direction of k weighted by its splitting squared. Rashba's pattern makes up 95% of the spins' squared length, with the same weights.", "Spins at the conduction edge: the band's two branches lie 5.6 meV apart. The edge lies 0.011 Å⁻¹ from the zone-boundary point k = (1, 1, 0), where time reversal makes them meet, and 1.4 meV lower than the band there. Near that point they part by 2αk, with a linear coefficient α of 0.26 eV Å along [1 0 0], 0.06 along [0 1 0], and next to nothing at right angles to both. The spins keep mostly to one axis, along [0 1 0]. Their component along it makes up 95% of their squared length, with each direction of k weighted by its splitting squared. Rashba's pattern makes up 73% of the spins' squared length, with the same weights."]}, "run_times": {"this_property": ["r²SCAN single point, 2 runs (9 atoms): 10 s (32 k-points) and 15 s (120 k-points) on 4 vCPUs.", "r²SCAN single point with band energies, 2 runs (9 atoms, 72 k-points): 26 s (bands at 4 k-points) and 51 s (bands at 96 k-points) on 4 vCPUs (Intel Xeon).", "r²SCAN+SOC single point with band energies (9 atoms, 4×4×4 k-mesh, with a search for the band edges over many further k-points): 45 s on 16 vCPUs (Intel Xeon).", "Together these used 19 vCPU-minutes."]}}